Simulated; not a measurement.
{"formula": "SrZnOS", "space_group": "P6_3mc", "property": "second-order optical susceptibility", "method": {"name": "r²SCAN perturbation theory to third order, for the electrons at low frequency with the ions held", "program": "The DFT code, with our own scripts for the figures over directions", "known_error": "In our tests on 17 crystals with gaps over 1.5 eV in r²SCAN, a main entry was typically 15% from the one measured with infrared light and at worst 3 times it, in NaNO₂, and small entries were far rougher."}, "notes": ["The response has local fields but no excitons, and keeps r²SCAN's own gap, which is about 3.1 eV on its k-mesh, though a mesh can miss the band edges.", "d is half of χ⁽²⁾, in Voigt's notation with x along a and z along c. Symmetry, and Kleinman's at low frequency, gives the entries that aren't listed, and all change sign in the inverted crystal.", "A powder's d is Kurtz and Perry's root mean square over orientations, which ignores phase matching. The largest d is a size, without its sign.", "Miller's ratio is the powder's d over the cube of the mean linear susceptibility.", "r²SCAN can make the gap of an oxide of Zn far too narrow and the electrons' response too large, as in our tests it made ZnO's d₃₃ three times what Zu et al. (arXiv:2304.14532) measured.", "The remaining notes are on the crystal's structure and ground state.", "The gap in r²SCAN is typically 20 to 30% too narrow, by our tests."], "structure": {"cell": {"a": 3.911, "c": 11.575}, "sites": [["Sr", "2b", "1/3", "2/3", 0], ["Zn", "2a", 0, 0, 0.2307], ["O", "2a", 0, 0, 0.0678], ["S", "2b", "1/3", "2/3", 0.3038]], "relaxed_in": "r²SCAN", "starting_structure": "a calculated one, made by putting other elements into a structure from the Materials Project or the Crystallography Open Database and relaxing it with the learned potential PET-OMat"}, "values": {"powder_d_pm_per_V": 1.78, "largest_d_with_pump_and_harmonic_polarised_alike_pm_per_V": 4.07, "light_polarised_for_that_d": "along c", "d_pm_per_V": {"d33": -4.07, "d31": -0.15}, "refractive_indices_for_light_polarised": {"across c": 2.152, "along c": 1.975}, "miller_ratio_pm_per_V": 0.046}, "ground_state": {"method": "r²SCAN", "program": "dft", "energy_above_hull_meV_per_atom": 0, "magnetic_order": "none"}, "run_times": {"this_property": ["r²SCAN DFPT Raman tensors and χ⁽²⁾ with their ground state (8 atoms, 32 k-points, 484-point k-mesh for the density and further k-points of its own for the field's response): 84 s on 16 vCPUs (AMD EPYC)."]}}